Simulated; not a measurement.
{"formula": "Ta3Nb4V", "space_group": "P4/mmm", "property": "Bader charges", "method": {"name": "r²SCAN, with Bader's analysis of the density", "program": "our DFT code", "known_error": "In our tests on over 100 crystals, our DFT code's and VASP's mean charges of an element differed by 0.01 e in the median, and by about 0.3 e at most, in perchlorates, where our DFT code's match a calculation with all the electrons."}, "notes": ["Sites are numbered by element in the order of the structure's list, and are given only where an element's atoms differ by 0.05 e or more.", "A Bader charge is not an oxidation state: in a salt it's usually smaller, and in an alloy it also counts how the atoms share the space.", "Our own script averages the atoms' charges, and gives any maximum of the density on a bond between two like atoms of a non-metal or metalloid to those atoms.", "Electrons between the atoms, as in an electride, count as an atom's unless the density has a maximum there.", "The values leave out spin–orbit coupling.", "The remaining notes are on the crystal's structure and ground state.", "r²SCAN can give a metal moments that are too large, or that the real one lacks, and can choose the wrong order."], "values": {"mean_charges_e": {"Ta": -0.12, "Nb": 0.05, "V": 0.17}, "charges_of_unlike_sites_e": {"Nb1": 0.1, "Nb2": 0.0}, "mean_basin_volumes_Å3": {"Ta": 18.8, "Nb": 17.6, "V": 14.0}}, "structure": {"cell": {"a": 3.286, "c": 13.056}, "sites": [["Ta", "1a", 0, 0, 0], ["Ta", "2g", 0, 0, 0.2545], ["Nb", "2h", 0.5, 0.5, 0.1282], ["Nb", "2h", 0.5, 0.5, 0.3821], ["V", "1b", 0, 0, 0.5]], "relaxed_in": "r²SCAN", "starting_structure": "a calculated one from the Alexandria database"}, "ground_state": {"method": "r²SCAN", "program": "our DFT code", "energy_above_hull_meV_per_atom": 44, "magnetic_order": "antiferromagnetic"}, "run_times": {"this_property": ["Our DFT code, r²SCAN single point with Bader charges (16 atoms, 324 k-points, spin-polarised): 32 s on 16 vCPUs (AMD EPYC)."]}}